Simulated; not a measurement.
{"step": "MoOCl4* + Si* → MoOCl3* + SiCl*", "face": "tetragonal MoSi₂(112)", "about": "Part of a network of reactions for the thermal atomic layer deposition of MoSi2 on itself. The slab was cut from the crystal at rev-vdW-DF2's lattice (a = 3.215, c = 7.867 Å), and is 8.3 Å thick, with its lowest 57% of atoms held and Si outermost. In rev-vdW-DF2 it had the lowest surface energy of 19 endings of 9 low-index faces that aren't polar, each in its smallest cell, at chemical potentials midway between those of the film's equilibria with its two neighbouring solids. In rev-vdW-DF2's tests of this slab with Cl, CO and an adatom, a finer k-mesh than the energies' moved an energy of adsorption by up to 0.02 eV (1.8%), a wider cell (where the site was the same) by 0.03 eV (2.3%), and more held layers by 0.09 eV (7.4%), where the percentages are of those energies' mean size. Its outer atoms shift off their symmetric places, in patterns that lie within 0.02 eV a cell of one another. The film is taken to be this form of the crystal, though it may grow in another, or be amorphous.", "method": "Plane-wave PAW DFT in our DFT code. rev-vdW-DF2 made the structures and vibrations, from starts that learned potentials proposed, and r²SCAN+rVV10, optB88-vdW and RPBE are single points on those structures. optB88-vdW is close kin to rev-vdW-DF2, so their agreement shows little, and RPBE has no dispersion, so it binds large fragments too weakly. A star marks what is adsorbed. Each fragment is alone in its cell on a clean face, where a film that grows is crowded and rough. Energies are electronic, with no zero-point energy unless they say so. The slab is Mo24Si60, with its lowest 48 atoms held, in a cell of 1.24 nm² by 25 Å, with a dipole correction. Its k-mesh is 2×2 shifted for structures and 3×3 for energies, which are extrapolated from a Gaussian smearing of 0.2 eV. Each energy had a search for lower electronic states. rev-vdW-DF2's also tested for a magnet, and the other methods have spin only where it found one. Wavenumbers are with the slab held still, so by the reduced mass the stretch of a bond to one of its atoms is too low, by up to about half where that atom is much the lighter. Reactants and products are each at their lowest found, and apart, from runs that aren't among those timed here. For a metal complex that any cycle doses, a whole silane, H2, O2, O3 and N2O, that is only among the forms in which it lands from the gas. Atoms count as bonded within 1.22 times the sum of their covalent radii plus 0.1 Å, and hollows of different stacking aren't told apart.", "search": "The learned potential PET-MAD began 36 scans and 80 guesses with the bonds half made, and refined the lowest, which it also tried at 24 other places. Another learned potential climbed from 32 copies of the lowest tops. DFT tried 3 of the lowest paths, and a lower one may exist. Moves between sites and conformers are taken to be faster than the step. One calculator jumped between all these structures, which is the likely cause of any warning on its trajectory's energy.", "known_errors": ["Against 15 barriers of small molecules on Ru, Rh, Ir and NiAl, derived from measurements (three are those of functionals that match molecular beams, one of them RPBE), the mean absolute error was 0.41 eV (46% of the mean size) in rev-vdW-DF2, 0.50 (55%) in r²SCAN+rVV10, 0.35 (39%) in optB88-vdW and 0.16 (18%) in RPBE. On average rev-vdW-DF2 put the 7 from the gas 0.56 eV (77%) too low, the 5 splittings on the surface 0.29 eV (31%) too low and the 3 recombinations 0.28 eV (22%) too high. In rev-vdW-DF2, 29 differences between them of over 0.2 eV (0.87 on average) were 58% off, and 86% had the right sign. So rev-vdW-DF2 missed our pass mark (0.2 eV and 25%, with differences under 50% off and 85% right in sign). RPBE met it. Trends between faces are barely tested. No measured case had a halogen, a precursor or a large ligand, or was on Mo or a silicide.", "In all 26 whole reactions that were checked against tabulated enthalpies (of metal halides, carbonyls and RuO₄), all four methods put the way from the gaseous precursor to the film too far uphill, by a mean 1.6 to 1.9 eV a molecule (47% to 57% of the mean size). Their spread doesn't show this error, and how it's shared among the steps is unknown.", "A random 162 steps were searched again on PET-MAD alone, about three times as hard and from another seed. In rev-vdW-DF2 its top was over 0.1 eV lower (about 14% of a typical barrier) in 24, and that much higher in 11. Only 10 of the lower ones were converged saddles that lead to the products, and those were at most 0.5 eV lower.", "As a test of the program alone, VASP made r²SCAN+rVV10 single points on the same structures for 1099 steps of smaller fragments without spin. Its barriers differed from our DFT code's by a mean 0.004 eV (0.6% of their mean size), and by at most 0.03."], "outcome": "The top is a saddle that was converged on DFT's forces, with a negative curvature along its mode. DFT relaxations from its two sides gave the structures before and after it. Those could stop at 0.05 eV/Å, so either may be a shelf and no true minimum.", "top_above_the_reactants_eV": {"rev-vdW-DF2": 0.66, "r²SCAN+rVV10": 0.71, "optB88-vdW": 0.62, "RPBE": 0.8, "range": "0.18 eV, 26% of their mean size (0.09 eV without RPBE)"}, "reaction_energy_eV": {"rev-vdW-DF2": -0.77, "r²SCAN+rVV10": -0.94, "optB88-vdW": -0.66, "RPBE": -0.47, "range": "0.47 eV, 66% of their mean size (0.28 eV without RPBE)", "signs": "agree"}, "rates": {"about": "By transition-state theory, at kT/h over the highest in free energy of the top and the two sides, with no tunnelling, diffusion or count of equivalent paths. Where two fragments meet, a constant is per site, and is to be multiplied by both coverages. The adsorbate's atoms vibrate harmonically on a rigid slab, with imaginary modes and those under 50 cm⁻¹ raised to that, which understates the entropy of what is loosely bound.", "°C": [200, 300, 400], "forward": {"rev-vdW-DF2_zero_point_change_to_the_top_eV": -0.01, "rev-vdW-DF2_prefactor_over_the_top_at_300_°C_per_s": "3.5e+12", "log10_rate_constant_per_s": {"rev-vdW-DF2": [5.6, 6.8, 7.7], "r²SCAN+rVV10": [5.1, 6.4, 7.3], "optB88-vdW": [6.0, 7.2, 8.0], "RPBE": [4.1, 5.6, 6.6], "range": [1.9, 1.6, 1.4], "range_without_RPBE": [0.9, 0.8, 0.7]}}, "backward": {"rev-vdW-DF2_zero_point_change_to_the_top_eV": -0.02, "rev-vdW-DF2_prefactor_over_the_top_at_300_°C_per_s": "6.7e+12", "log10_rate_constant_per_s": {"rev-vdW-DF2": [-2.2, 0.4, 2.3], "r²SCAN+rVV10": [-4.5, -1.5, 0.7], "optB88-vdW": [-0.7, 1.7, 3.4], "RPBE": [-0.5, 1.8, 3.5], "range": [4.0, 3.3, 2.8], "range_without_RPBE": [3.8, 3.2, 2.7]}}}, "in_rev-vdW-DF2": {"apart": {"MoOCl4*": "Mo to 1 Mo and 1 Si; Cl to 1 Si (×3)", "Si*": "Si to 1 Mo and 4 Si", "MoOCl3*": "Mo to 2 Mo and 5 Si; Cl to 1 Si (×2); O to 1 Mo and 1 Si", "SiCl*": "Si to 1 Mo and 4 Si"}, "along_the_path": {"before": {"eV_against_the_top_on_the_structures_mesh": -0.48, "parting_Mo1–Cl5_Å": 2.56, "forming_Cl5–Si7_Å": 3.48, "bonded": "Mo to 3 Si; Cl to 1 Si (×2); O to 1 Si; Si to 1 Mo and 4 Si"}, "top": {"eV_against_the_top_on_the_structures_mesh": 0.0, "parting_Mo1–Cl5_Å": 2.94, "forming_Cl5–Si7_Å": 2.42, "bonded": "Mo to 3 Si; Cl to 1 Si; O to 1 Si; Si to 1 Mo and 4 Si"}, "after": {"eV_against_the_top_on_the_structures_mesh": -0.91, "parting_Mo1–Cl5_Å": 4.85, "forming_Cl5–Si7_Å": 2.08, "bonded": "Mo to 3 Si; Cl to 1 Si; O to 1 Si; Si to 2 Mo and 4 Si"}}, "at_the_top": {"bonds_to_the_slab_Å": {"Mo1–Si(s)": [2.55, 2.79, 3.1], "Cl4–Si(s)": [2.38], "O6–Si(s)": [1.69], "Si7–Si(s)": [2.49, 2.5, 2.56, 2.66], "Si7–Mo(s)": [2.79]}, "own_bonds_Å": {"Mo1–Cl2": 2.33, "Mo1–Cl3": 2.32, "Mo1–Cl4": 2.45, "Mo1–Cl5": 2.94, "Mo1–O6": 1.9, "Cl5–Si7": 2.42}, "bader_charge_e": -1.54, "bader_charges_e": {"Mo1": 1.59, "Cl2": -0.5, "Cl3": -0.46, "Cl4": -0.59, "Cl5": -0.56, "O6": -1.25, "Si7": 0.23}, "work_function_eV": {"clean": 4.58, "with_it": 5.76}, "d_band_centre_of_the_bonded_atoms_when_clean_eV": -0.28, "moment_of_the_cell_μB": 0.97, "largest_move_of_a_slab_atom_Å": 0.55, "wavenumbers_cm-1": "104i 48 59 71 79 84 105 127 131 145 155 174 203 242 247 263 265 329 357 504 604", "structure_Å": "Mo1 0.00 0.00 2.03; Cl2 -1.93 -1.28 2.35; Cl3 0.25 0.07 4.34; Cl4 1.68 1.78 2.00; Cl5 -1.71 2.33 2.60; O6 1.35 -1.30 1.72; Si7 -2.06 3.70 0.64; Si(s) -0.83 -1.06 -0.41; Si(s) -1.14 1.26 0.13; Si(s) 1.81 -1.67 0.15; Si(s) 2.31 2.26 -0.25; Si(s) -2.39 3.97 -1.83; Mo(s) 0.02 3.19 -1.15; Si(s) -0.76 5.57 -0.37; Si(s) -3.95 2.34 -0.44"}}, "doubts": ["Some of these results are doubtful; see the notes after them."], "notes_on_the_results": {"doubts": ["MoOCl4* moves distant atoms of the slab by up to 0.46 Å, so its energy may include a change of the face itself.", "SiCl* moves distant atoms of the slab by up to 0.44 Å, so its energy may include a change of the face itself."]}, "run_times": ["a search for a fragment's poses with the learned potential PET-MAD (90 atoms): 503 s on 16 vCPUs (AMD EPYC).", "a search for a step's saddles with the learned potential PET-MAD (91 atoms): 4,185 s on 16 vCPUs (AMD EPYC).", "rev-vdW-DF2 search for a saddle and its ends in our DFT code, with the learned potential PET-MAD choosing the steps, 2 runs (91 atoms): 1,032 to 5,681 s each on 16 vCPUs (AMD EPYC).", "rev-vdW-DF2 relaxation of a slab in our DFT code (84 atoms): 23 s on 16 vCPUs (AMD EPYC).", "rev-vdW-DF2 single point on a slab in our DFT code, with a search for lower electronic states, 3 runs (84 to 91 atoms): 16 to 304 s each on 16 vCPUs (AMD EPYC).", "r²SCAN+rVV10 single point on a slab in our DFT code, with a search for lower electronic states, 2 runs (84 to 91 atoms): 92 to 385 s each on 16 vCPUs (AMD EPYC).", "optB88-vdW single point on a slab in our DFT code, with a search for lower electronic states, 2 runs (84 to 91 atoms): 29 to 258 s each on 16 vCPUs (AMD EPYC).", "RPBE single point on a slab in our DFT code, with a search for lower electronic states, 2 runs (84 to 91 atoms): 41 to 182 s each on 16 vCPUs (AMD EPYC, Intel Xeon).", "searches for saddles and their ends with a learned potential, and not DFT (91 atoms): 10 s on one shared H100.", "rev-vdW-DF2 force constants of an adsorbate by finite differences in our DFT code, 2 runs (91 atoms): 561 to 741 s each on 16 vCPUs (AMD EPYC, Intel Xeon)."]}